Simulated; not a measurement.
{"formula": "Sc2(CN2)3", "space_group": "R-3c", "property": "point defect", "of": {"defect": "Si on N's site"}, "method": {"name": "r²SCAN supercell at one k-point, searched from several starting structures in PBEsol, corrected for its size, and set against HSE06's band edges", "program": "VASP 6.6.1, with our DFT code for the band edges and the permittivity, and pydefect 0.10.1 for the correction", "known_error": "Twenty-four acceptors' levels were 0.26 eV from measured ones on average, and mostly too deep; formation energies were 0.5 eV off for Schottky and Frenkel pairs, nearly all in halides, and a like calculation of neutral oxygen vacancies was 0.8 eV off."}, "notes": ["Charges from +3 to −1 were calculated, in a supercell of 66 atoms whose images lie 10.2 Å apart. There, at one mean-value k-point, away from Γ, VASP relaxed 14 defect structures with PBEsol, and then, with r²SCAN, the best at each charge that the defect held. A relaxation stops, often at its first step in the second functional, once it is predicted to gain under 4 meV more in the first or 8 meV in the second, and that gain is counted. One that runs out of steps may have up to 50 meV left. The size correction (after Kumagai and Oba) uses a static permittivity of 7.6 to 18.4 by axis.", "The remaining notes are on the crystal's structure and ground state.", "The gap in r²SCAN is typically 20 to 30% too narrow, by our tests."], "caution": "Some of these results are doubtful; see the notes after them.", "values": {"host_band_gap_eV": 4.67, "stable_charges": [3, 1, 0, -1], "further_charges_may_be_stable": true, "transition_levels": [{"charges": "+3/+1", "above_valence_band_eV": 2.3, "below_conduction_band_eV": 2.37}, {"charges": "+1/0", "above_valence_band_eV": 2.63, "below_conduction_band_eV": 2.04}, {"charges": "0/-1", "above_valence_band_eV": 2.92, "below_conduction_band_eV": 1.75}], "formation_energy_with_fermi_level_at_valence_band_top_eV": {"+3": 0.13, "+2": 3.0, "+1": 4.74, "0": 7.37, "-1": 10.28}, "formation_energy_with_fermi_level_in_mid_gap_eV": 7.07, "growth_for_these_energies": {"chemical_potentials_from_elements_at_0_K_eV": {"Si": -2.73, "N": -0.2}, "in_equilibrium_with": ["elemental C", "solid ScN from the Materials Project", "solid Si₃N₄ from the Materials Project"]}, "unpaired_electrons": {"+3": 0, "+1": 0, "0": 1, "-1": 0}, "capture_of_a_carrier": {"charge_before": -1, "captures": "hole", "zero_phonon_line_eV": 2.92, "relaxation_energy_eV": 0.61, "mean_phonon_energy_meV": 89, "huang_rhys_factor": 6.8, "classical_barrier_to_nonradiative_capture_eV": 2.18, "emission_peak_if_radiative_eV": 2.31, "emission_width_at_300_K_eV": 0.57}}, "structure": {"cell": {"a": 5.958, "c": 28.96}, "sites": [["Sc", "12c", 0, 0, 0.1649], ["C", "18e", 0.3026, 0, 0.25], ["N", "36f", 0.0011, 0.4021, 0.957]], "relaxed_in": "r²SCAN", "starting_structure": "a calculated one from the Materials Project"}, "ground_state": {"method": "r²SCAN", "program": "our DFT code", "energy_above_hull_meV_per_atom": 0, "magnetic_order": "none"}, "notes_on_the_results": {"notes": ["Aligned by the mean electrostatic potential, HSE06's valence-band top lies 0.46 eV below r²SCAN's, and its conduction-band bottom 0.50 eV above r²SCAN's, whose gap is 3.71 eV with the supercell's settings. Unless it is said below, a deep level stays put while those edges move, so its depth changes by that edge's shift.", "The level (+3/+1) takes more than one electron at once (negative U), and there the charge +2 lies 0.57 eV higher.", "At a charge of −1, it has 1 C at 1.72 Å, where N had 1 C at 1.22 Å, and lies 1.4 Å off the site. At a charge of 0, with one unpaired electron and 54% of the atoms' spin on one Si and one N, it has 1 C at 1.75 Å, where N had 1 C at 1.22 Å, and lies 1.4 Å off the site. At a charge of +1, it has 1 C at 1.79 Å and 1 N at 1.99 Å, where N had 1 C at 1.22 Å, and lies 1.4 Å off the site. At a charge of +3, it has 3 N at 1.90 to 1.93 Å, where N had 1 C at 1.22 Å (of which 1 C is now 3.22 Å away), and lies 2.8 Å off the site, and 2 N atoms have moved 0.5 to 0.7 Å off their sites.", "By these energies the crystal can't form from N₂ at 1000 K and 1 bar (−1.03 eV for N), so the growth that needs the least of that gas is taken, whether or not it is the best.", "At a charge of −1 the defect can capture a hole from the valence-band top, which frees 2.92 eV. The atoms then move, by 1.8 amu^½ Å in mass-weighted distance, and give 0.61 eV to phonons, so the emission peaks at 2.31 eV. Of that relaxation, 0.27 eV is the correction for the cell's size, mostly for the ions' polarisation beyond it. The motion and its forces are only those within the cell. By the forces that set off that motion, the phonons' mean energy is 89 meV, and so the Huang–Rhys factor is 6.8. That makes the band 0.55 eV wide at half its height in the cold, and 0.57 eV at 300 K. The two states' parabolas cross 2.2 eV up, which is the classical barrier to capture without light. Any error in HSE06's gap passes into these energies. Stiff modes rule the phonons' mean energy, so the Huang–Rhys factor is a lower bound. The hole is taken from its band's edge, though by this method it first traps itself in this crystal, by 0.42 eV, which would lower the zero-phonon line by as much. In our tests in GaN, this method's emission peaks were 0.15 to 0.9 eV too low.", "The supercell's shape and volume were held, and the strain around this Si reaches its images, so the formation energies may be too high or too low.", "The size correction reaches 1.6 eV, so the energy at a charge of +3 is less sure. No charge more positive than +3 was calculated, though it may reach one, so a level may be missing, and the formation energy too high. At a charge of +3 it has moved so far that it is really an interstitial beside a vacancy. Only the nearest neighbours are listed, so longer bonds may be left out. HSE06 often makes so wide a gap too narrow, by a few tenths of an eV or, in the widest, by over 2 eV, so levels may lie further from one edge or both than is given, and one just inside the true gap may be missed. The edges' error also passes into the formation energies of charged states, and of those with a shallow or localised carrier."]}, "run_times": {"this_property": ["Our DFT code, r²SCAN single point (22 atoms, 32 k-points): 6 s on 4 vCPUs (AMD EPYC 9R45).", "Our DFT code, HSE06 single point with band energies (22 atoms, 25 k-points, bands at 6 k-points): 93 s on 16 vCPUs (AMD EPYC).", "Our DFT code, r²SCAN single point with band energies (22 atoms, 64 k-points, bands at 4 k-points): 9 s on 4 vCPUs (AMD EPYC).", "Our DFT code, r²SCAN DFPT Γ-point phonons, permittivity and Born charges with their ground state (22 atoms, 32 k-points, further k-points of its own for the field's response): 82 s on 4 vCPUs (Intel Xeon 6975P-C).", "pydefect, finite-size charge corrections, 16 runs: 2 to 4 s each on 4 vCPUs (AMD EPYC), summing to 50 s.", "Its runs, timed or not, include those on the perfect crystal, and any on an element, but not those behind its hull of competing phases."]}}